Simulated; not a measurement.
{"what": "The passage of one Pd atom through monolayer 1H-WSe₂ with a vacancy of one W and all its six Se neighbours.", "series": ["Metals through monolayer 1H-WSe₂ with a vacancy of one W and all its six Se neighbours (the metal changes)", "Pd through openings in monolayer 1H-WSe₂ (the opening changes)"], "method": "Plane-wave PAW DFT in our DFT code, with a smooth cutoff about 450 eV, Gaussian smearing of 0.01 eV, a dipole correction and a search for lower electronic states at each minimum and top. Structures, and every value that names no other method, are from r²SCAN+rVV10 on Γ alone, at its own lattice constant. The values of HSE06+rVV10, rev-vdW-DF2, RPBE are single points at those structures, and not their own minima or saddles. HSE06's rVV10 has our DFT code's own fitted damping. RPBE has no dispersion. Each value under energies includes the change that r²SCAN+rVV10 gave on a Γ-centred 3×3 k-mesh. The periodic cell is neutral, with one guest, and the sheet free-standing, with no substrate, metal film or field. Energies are static, with no zero-point or thermal terms, and with collinear spin and no spin–orbit coupling.", "search": "The learned potential PET-MAD-S 1.6 proposed the structures: it dropped the atom on up to ten spots of each face (or of one, where they're alike) and put it at 16 random places in the sheet, all within 3.9 Å of the defect's middle. The minima and tops given here were then relaxed in r²SCAN+rVV10, with every atom free and the cell fixed, the tops by a climbing elastic band. The atom was also dropped into the widest channel in r²SCAN+rVV10 itself. The path is the lowest over all those hops, which may be joined through copies by symmetry. Hops that looked far lower than the highest weren't climbed. No path was tried on which the atom stays behind in place of one of the sheet's, so a lower route may exist.", "lab_check": "The barriers are unchecked, as we found no measured one for a metal's passage through a known opening. Against related measurements, mostly on supported sheets or bulk crystals, r²SCAN+rVV10 missed two of our marks. Taking a top under the free atom's energy plus 0.3 eV as passable, it gave 4 of 5 reported outcomes (3 of them inferred with DFT's help), but not the only one that was blocked, Au at bilayer silica. For K on graphene it gave a binding 46% (0.46 eV) stronger, and a height just over 7% lower, than those on graphite, against marks of 25% and 7%. It met our marks on 6 bond lengths in graphene's holes (1.2% off on average; 4 are EXAFS fits of N-doped carbon powders) and on adatoms' sites and magnetism (5 of 6 right, but not Co's site).", "known_errors": "The search can miss a lower path or minimum. A second one, with other random starts and twice the effort, moved 5 of 58 random cases' barriers by over 0.1 eV: one down by 0.4 eV (53%), and four up by 8 to 14%. Another learned potential led DFT to a barrier over 0.1 eV lower in 2 of 27 (by 4 to 5%), and to such a deeper minimum in 1 of 28 (by 7% of its binding). Cells about twice as large moved 10 barriers by 0.05 eV on average (1.5% of their mean, but 45% of the smallest), and their binding energies by up to 7%, though the cases that depend most on the k-mesh weren't among them. In 4 cases VASP, on the same structures, differed by up to 0.02 eV in the barrier (at most 8%) and up to 0.13 eV in the binding energy (29% of that one).", "definitions": "A minimum counts if the guest has pulled none of the sheet's atoms from its place and lies within 4.7 Å of the defect's axis, or else only where no other was found. A landing is the lowest such one that an atom dropped from that side relaxed into, which can lie within the sheet, or at which the proposed paths stopped at over 2.2 Å from the middle on that side, if the way from there has the same top. A barrier is the path's top over that landing, so it leaves out the energy to get away again afterwards. The binding energy is the free atom's and the empty sheet's, less that of the deepest minimum that counts, which needn't lie on the path. A height is over the sheet's middle plane, as that lies about the atom. The solid metal is fcc Pd.", "empty_sheet": {"cell": "W26Se48", "unstrained_lattice_constant_A": 3.299, "faces_are_alike": true, "widest_straight_channel_radius_to_the_nuclei_A": 3.27, "cell_moment_muB": {"r²SCAN+rVV10": 0.0, "HSE06+rVV10": 0.0, "rev-vdW-DF2": 0.0, "RPBE": 0.0}, "highest_filled_and_lowest_empty_level_from_the_upper_vacuum_eV": {"r²SCAN+rVV10": [-5.24, -4.92], "HSE06+rVV10": [-5.53, -4.79]}, "about": "This is the lowest form that was found from starts near the plain cut. One whose atoms have hopped to other sites could be lower.", "largest_move_as_the_opening_relaxed_A": 0.46}, "free_atom_moment_muB": {"r²SCAN+rVV10": 0.0, "HSE06+rVV10": 0.0, "rev-vdW-DF2": 0.0, "RPBE": 0.0}, "outcome": "A negative barrier means that those single points put the top's structure under the landing's, so that they show no barrier at that structure. In r²SCAN+rVV10 the opening holds the atom 3.0 eV more tightly than the perfect sheet does, so getting away costs more than passing.", "energies": {"barrier_from_above_eV": {"r²SCAN+rVV10": 0.0, "HSE06+rVV10": 0.04, "rev-vdW-DF2": -0.01, "RPBE": -0.01}, "binding_energy_eV": {"r²SCAN+rVV10": 5.26, "HSE06+rVV10": 4.52, "rev-vdW-DF2": 4.96, "RPBE": 4.18}, "top_over_the_free_atom_eV": {"r²SCAN+rVV10": -5.14, "HSE06+rVV10": -4.47, "rev-vdW-DF2": -4.85, "RPBE": -4.06}, "top_over_the_deepest_minimum_eV": {"r²SCAN+rVV10": 0.12, "HSE06+rVV10": 0.05, "rev-vdW-DF2": 0.1, "RPBE": 0.12}, "deepest_minimum_over_the_solid_metal_eV": {"r²SCAN+rVV10": -0.82}, "top_over_the_solid_metal_eV": {"r²SCAN+rVV10": -0.71}, "deepest_minimum_over_an_adatom_on_the_perfect_sheet_eV": {"r²SCAN+rVV10": -3.0, "HSE06+rVV10": -2.63, "rev-vdW-DF2": -3.0, "RPBE": -3.02}, "top_over_an_adatom_on_the_perfect_sheet_eV": {"r²SCAN+rVV10": -2.89, "HSE06+rVV10": -2.59, "rev-vdW-DF2": -2.9, "RPBE": -2.9}}, "agreement": {"barrier_from_above": "The 4 functionals span 0.05 eV, and differ in sign.", "binding_energy": "The 4 functionals span 1.08 eV (21% of r²SCAN+rVV10's value), and agree on the sign.", "top_over_the_free_atom": "The 4 functionals span 1.08 eV (21% of r²SCAN+rVV10's value), and agree on the sign."}, "landing_from_above": {"height_A": 0.5, "nearest_neighbours_A": {"W": [2.72, 2.72]}, "guest_hirshfeld_moment_muB": 0.0, "guest_bader_charge_e": -0.3, "largest_move_of_a_sheet_atom_A": 0.08, "cell_moment_muB": {"r²SCAN+rVV10": 0.0, "HSE06+rVV10": 0.0, "rev-vdW-DF2": 2.0, "RPBE": 0.0}, "about_the_moments": "On the finer k-mesh r²SCAN+rVV10 gives the cell 2.0 μB, so these moments, and the splitting of any levels, come partly from the coarser one.", "highest_filled_and_lowest_empty_level_from_the_upper_vacuum_eV": {"r²SCAN+rVV10": [-5.23, -4.98], "HSE06+rVV10": [-5.52, -4.91]}}, "deepest_minimum": {"height_A": -0.0, "nearest_neighbours_A": {"W": [2.7, 2.7, 3.17, 3.19]}, "guest_hirshfeld_moment_muB": 0.19, "guest_bader_charge_e": -0.42, "largest_move_of_a_sheet_atom_A": 0.26, "cell_moment_muB": {"r²SCAN+rVV10": 2.0, "HSE06+rVV10": 0.0, "rev-vdW-DF2": 2.0, "RPBE": 2.0}, "highest_filled_and_lowest_empty_level_from_the_upper_vacuum_eV": {"r²SCAN+rVV10": [-5.26, -5.07], "HSE06+rVV10": [-5.5, -4.99]}}, "top_of_the_path": {"height_A": 0.34, "nearest_neighbours_A": {"W": [2.73, 2.73, 3.14, 3.17]}, "guest_hirshfeld_moment_muB": 0.01, "guest_bader_charge_e": -0.35, "largest_move_of_a_sheet_atom_A": 0.15, "cell_moment_muB": {"r²SCAN+rVV10": 0.0, "HSE06+rVV10": 2.0, "rev-vdW-DF2": 0.0, "RPBE": 0.0}, "highest_filled_and_lowest_empty_level_from_the_upper_vacuum_eV": {"r²SCAN+rVV10": [-5.25, -5.02], "HSE06+rVV10": [-5.47, -4.88]}, "energy_of_bending_the_sheet_alone_eV": 0.26}, "path": {"about": "From above to below, in r²SCAN+rVV10, without the finer mesh. Energies count from the landing from above, and the images' include the smearing's entropy.", "steps": [{"minimum_eV": 0.0, "height_A": 0.5, "nearest_neighbours_A": {"W": [2.72, 2.72]}}, {"hop": "climbed", "top_eV": 0.01, "images_height_A": [0.5, 0.34, 0.07, -0.29, -0.5], "images_eV": [0.0, 0.01, -0.04, 0.01, 0.0], "images_cell_moment_muB": [0.0, 0.0, 0.0, 0.0, 0.0], "its_dips_relaxed": [{"minimum_eV": -0.08, "height_A": 0.0, "nearest_neighbours_A": {"W": [2.7, 2.71, 3.18, 3.19]}}]}, {"minimum_eV": 0.0, "height_A": -0.5, "nearest_neighbours_A": {"W": [2.72, 2.72]}}], "crosses_this_far_from_the_axis_A": 0.5}, "structures": {"about": "Cartesian positions in Å, from r²SCAN+rVV10, of the guest and of 24 of the sheet's atoms about its way.", "cell": [[14.846, 8.572, 0.0], [-14.846, 8.572, 0.0], [0.0, 0.0, 17.0]], "empty": ["W 3.24 -0.38 0.00", "Se 4.90 -1.01 1.70", "W -4.79 2.77 0.00", "Se -2.94 1.70 1.58", "Se -2.94 1.70 -1.58", "W -1.34 2.98 0.00", "Se -1.60 4.74 1.70", "Se -1.60 4.74 -1.70", "W 1.35 2.98 0.00", "Se 2.91 1.67 1.58", "Se 2.91 1.67 -1.58", "Se 1.60 4.74 1.71", "Se 1.60 4.74 -1.71", "W -1.91 -2.66 0.00", "Se 0.01 -3.35 1.58", "Se 0.01 -3.35 -1.58", "W 1.95 -2.62 0.00", "Se 3.32 -3.74 1.70", "Se 3.32 -3.74 -1.70", "Se -3.31 -3.75 1.71", "Se -3.31 -3.75 -1.71", "Se -4.90 -0.99 1.70", "Se -4.90 -0.99 -1.70", "W -3.25 -0.33 0.00"], "landing_from_above": ["Pd -0.61 0.35 0.50", "W 3.21 -0.37 0.00", "Se 4.88 -1.00 1.70", "W -4.79 2.76 -0.01", "Se -2.92 1.69 1.62", "Se -3.00 1.73 -1.60", "W -1.35 2.91 -0.01", "Se -1.59 4.70 1.68", "Se -1.60 4.72 -1.71", "W 1.32 2.91 0.00", "Se 2.88 1.65 1.60", "Se 2.92 1.66 -1.60", "Se 1.58 4.70 1.68", "Se 1.59 4.70 -1.70", "W -1.86 -2.59 0.00", "Se 0.01 -3.31 1.60", "Se 0.02 -3.36 -1.60", "W 1.93 -2.60 0.00", "Se 3.31 -3.73 1.70", "Se 3.31 -3.73 -1.70", "Se -3.28 -3.72 1.68", "Se -3.27 -3.73 -1.70", "Se -4.87 -0.97 1.68", "Se -4.88 -0.97 -1.71", "W -3.20 -0.29 -0.01"], "deepest_minimum": ["Pd -0.36 -0.21 0.00", "W 3.10 -0.27 0.00", "Se 4.84 -0.95 1.66", "W -4.82 2.78 0.00", "Se -3.01 1.76 1.64", "Se -3.01 1.76 -1.64", "W -1.35 2.81 0.00", "Se -1.61 4.66 1.67", "Se -1.61 4.66 -1.67", "W 1.32 2.82 0.00", "Se 2.94 1.70 1.62", "Se 2.94 1.70 -1.62", "Se 1.60 4.66 1.66", "Se 1.60 4.66 -1.66", "W -1.66 -2.58 0.00", "Se 0.02 -3.49 1.64", "Se 0.02 -3.49 -1.64", "W 1.76 -2.58 0.00", "Se 3.23 -3.72 1.67", "Se 3.23 -3.72 -1.67", "Se -3.21 -3.70 1.65", "Se -3.21 -3.70 -1.65", "Se -4.81 -0.93 1.65", "Se -4.81 -0.93 -1.65", "W -3.06 -0.15 0.00"], "top_of_the_path": ["Pd -0.51 0.28 0.34", "W 3.21 -0.36 0.00", "Se 4.89 -0.99 1.69", "W -4.82 2.78 0.00", "Se -3.01 1.74 1.62", "Se -3.03 1.75 -1.62", "W -1.37 2.85 0.00", "Se -1.60 4.68 1.68", "Se -1.60 4.69 -1.69", "W 1.31 2.85 0.00", "Se 2.90 1.64 1.60", "Se 2.93 1.66 -1.60", "Se 1.59 4.67 1.68", "Se 1.59 4.67 -1.68", "W -1.81 -2.55 0.01", "Se 0.03 -3.33 1.60", "Se 0.03 -3.37 -1.60", "W 1.91 -2.60 0.00", "Se 3.30 -3.74 1.69", "Se 3.31 -3.74 -1.70", "Se -3.25 -3.71 1.67", "Se -3.24 -3.71 -1.68", "Se -4.86 -0.95 1.68", "Se -4.86 -0.95 -1.69", "W -3.17 -0.23 0.00"]}, "run_times": ["relaxation with r²SCAN+rVV10 in our DFT code (3 atoms): 8 s on 8 vCPUs (AMD EPYC).", "starting structures, relaxed by the learned potential PET-MAD-S 1.6 (74 atoms): 56 s on 4 vCPUs (AMD EPYC).", "r²SCAN+rVV10 relaxations in our DFT code, with searches for lower electronic states, 23 runs (74 to 75 atoms): 469 to 1,868 s each on 16 vCPUs (AMD EPYC, Intel Xeon).", "a search for resting places and paths, by the learned potential PET-MAD-S 1.6 (75 atoms): 122 s on 8 vCPUs (Intel Xeon).", "r²SCAN+rVV10 climbing elastic band in our DFT code, with a search for lower electronic states at its top, 2 runs (75 atoms): 3,037 to 3,121 s each on 16 vCPUs (AMD EPYC, Intel Xeon).", "single points in our DFT code, with searches for lower electronic states, by r²SCAN+rVV10, rev-vdW-DF2, RPBE, 5 runs (1 to 75 atoms): 143 to 3,004 s each on 16 vCPUs (AMD EPYC, Intel Xeon).", "HSE06+rVV10 single point in our DFT code, started from r²SCAN+rVV10's, with searches for lower electronic states, 5 runs (1 to 75 atoms): 25 to 144 s each on one H200.", "single points in our DFT code, with searches for lower electronic states, by r²SCAN+rVV10 (74 atoms): 1,461 s on 16 vCPUs (Intel Xeon).", "r²SCAN+rVV10 relaxation of the solid metal in our DFT code (1 atoms): 8 s on 8 vCPUs (AMD EPYC)."]}